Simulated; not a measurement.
{"formula": "NiPt9Ga2", "space_group": "P4/mmm", "property": "altermagnetism and spin splitting", "method": {"name": "r²SCAN", "program": "dft", "known_error": "Its classing of a given order agreed with a second analysis for all 137 antiferromagnets in our tests, so it is as sure as the calculated order and structure."}, "notes": ["In the calculated order, spins are opposed in half of the Ni–Ni pairs at 3.90 Å and in all at 5.51 Å. The real crystal's pattern can be another.", "The values leave out spin–orbit coupling.", "The remaining notes are on the crystal's structure and ground state.", "r²SCAN can give a metal moments that are too large, or that the real one lacks, and can choose the wrong order."], "caution": "The crystal's structure or ground state is in some doubt; see the notes after the results.", "values": {"is_altermagnet": false, "largest_spin_moment_within_a_sphere_μB": 1.13}, "structure": {"cell": {"a": 3.897, "c": 11.654}, "sites": [["Ni", "1a", 0, 0, 0], ["Pt", "1c", 0.5, 0.5, 0], ["Pt", "2e", 0, 0.5, 0.5], ["Pt", "2h", 0.5, 0.5, 0.3321], ["Pt", "4i", 0, 0.5, 0.1639], ["Ga", "2g", 0, 0, 0.3314]], "relaxed_in": "r²SCAN", "starting_structure": "a calculated one from the Alexandria database"}, "ground_state": {"method": "r²SCAN", "program": "dft", "energy_above_hull_meV_per_atom": 40, "magnetic_order": "antiferromagnetic"}, "notes_on_the_results": {"notes": ["It isn't an altermagnet, since a translation takes one spin's atoms to the other's, which makes the two spins' bands the same at every k-point. None of the orders that were searched is one.", "The remaining notes are on the crystal's structure and ground state.", "In its magnetic order, a distortion strains the crystal by up to 0.3% and shifts atoms by up to 0.02 Å, which is averaged out in the structure that is given."]}}